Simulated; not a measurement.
{"formula": "C26H26N2S4", "space_group": "P1", "property": "electric field gradients and quadrupole couplings", "method": {"name": "r²SCAN+rVV10", "program": "dft", "known_error": "In our tests on 74 crystals, 83 quadrupole couplings of various elements lay typically 10% from the measured ones, and within 25% four times in five, though small ones can be far off."}, "notes": ["The gradients are for atoms at rest. Vzz is the tensor's principal value of largest size. A coupling is the size of eQVzz/h, for the isotope's tabulated quadrupole moment Q (Stone, IAEA, INDC(NDS)-0833, 2021). A site's number counts its element's sites in the structure's order.", "Our tests had no ²H, and no ¹⁴N in a molecule. Where water or a CH₃, NH₃ or NH₄ group turns, a measured coupling is an average, and can be far smaller."], "caution": "Some of these results are doubtful; see the notes after them.", "values": {"sites": {"C1": {"Vzz_1e21_V_per_m2": 2.91, "asymmetry": 0.19}, "C2": {"Vzz_1e21_V_per_m2": 2.9, "asymmetry": 0.33}, "C3": {"Vzz_1e21_V_per_m2": 2.93, "asymmetry": 0.09}, "C4": {"Vzz_1e21_V_per_m2": 2.86, "asymmetry": 0.09}, "C5": {"Vzz_1e21_V_per_m2": -1.88, "asymmetry": 0.48}, "C6": {"Vzz_1e21_V_per_m2": 2.11, "asymmetry": 0.49}, "C7": {"Vzz_1e21_V_per_m2": 3.04, "asymmetry": 0.13}, "C8": {"Vzz_1e21_V_per_m2": -1.79, "asymmetry": 0.75}, "C9": {"Vzz_1e21_V_per_m2": 2.08, "asymmetry": 0.57}, "C10": {"Vzz_1e21_V_per_m2": 2.15, "asymmetry": 0.51}, "C11": {"Vzz_1e21_V_per_m2": -1.83, "asymmetry": 0.61}, "C12": {"Vzz_1e21_V_per_m2": -1.81, "asymmetry": 0.62}, "C13": {"Vzz_1e21_V_per_m2": 2.06, "asymmetry": 0.55}, "C14": {"Vzz_1e21_V_per_m2": 2.86, "asymmetry": 0.07}, "C15": {"Vzz_1e21_V_per_m2": 2.98, "asymmetry": 0.2}, "C16": {"Vzz_1e21_V_per_m2": 2.0, "asymmetry": 0.36}, "C17": {"Vzz_1e21_V_per_m2": 0.87, "asymmetry": 0.3}, "C18": {"Vzz_1e21_V_per_m2": 2.95, "asymmetry": 0.3}, "C19": {"Vzz_1e21_V_per_m2": 2.85, "asymmetry": 0.27}, "C20": {"Vzz_1e21_V_per_m2": 3.05, "asymmetry": 0.03}, "C21": {"Vzz_1e21_V_per_m2": 2.76, "asymmetry": 0.17}, "C22": {"Vzz_1e21_V_per_m2": 3.01, "asymmetry": 0.13}, "C23": {"Vzz_1e21_V_per_m2": 0.75, "asymmetry": 0.19}, "C24": {"Vzz_1e21_V_per_m2": 2.82, "asymmetry": 0.26}, "C25": {"Vzz_1e21_V_per_m2": 2.58, "asymmetry": 0.27}, "C26": {"Vzz_1e21_V_per_m2": 1.99, "asymmetry": 0.27}, "H1": {"Vzz_1e21_V_per_m2": 2.87, "asymmetry": 0.06, "isotope": "2H", "quadrupole_coupling_size_MHz": 0.198, "highest_NQR_line_MHz": 0.152}, "H2": {"Vzz_1e21_V_per_m2": 2.51, "asymmetry": 0.04, "isotope": "2H", "quadrupole_coupling_size_MHz": 0.174, "highest_NQR_line_MHz": 0.132}, "H3": {"Vzz_1e21_V_per_m2": 2.87, "asymmetry": 0.07, "isotope": "2H", "quadrupole_coupling_size_MHz": 0.198, "highest_NQR_line_MHz": 0.152}, "H4": {"Vzz_1e21_V_per_m2": 2.88, "asymmetry": 0.05, "isotope": "2H", "quadrupole_coupling_size_MHz": 0.199, "highest_NQR_line_MHz": 0.152}, "H5": {"Vzz_1e21_V_per_m2": 2.51, "asymmetry": 0.04, "isotope": "2H", "quadrupole_coupling_size_MHz": 0.174, "highest_NQR_line_MHz": 0.132}, "H6": {"Vzz_1e21_V_per_m2": 2.7, "asymmetry": 0.04, "isotope": "2H", "quadrupole_coupling_size_MHz": 0.187, "highest_NQR_line_MHz": 0.142}, "H7": {"Vzz_1e21_V_per_m2": 2.7, "asymmetry": 0.04, "isotope": "2H", "quadrupole_coupling_size_MHz": 0.186, "highest_NQR_line_MHz": 0.142}, "H8": {"Vzz_1e21_V_per_m2": 2.86, "asymmetry": 0.04, "isotope": "2H", "quadrupole_coupling_size_MHz": 0.198, "highest_NQR_line_MHz": 0.15}, "H9": {"Vzz_1e21_V_per_m2": 2.88, "asymmetry": 0.06, "isotope": "2H", "quadrupole_coupling_size_MHz": 0.199, "highest_NQR_line_MHz": 0.152}, "H10": {"Vzz_1e21_V_per_m2": 2.67, "asymmetry": 0.03, "isotope": "2H", "quadrupole_coupling_size_MHz": 0.184, "highest_NQR_line_MHz": 0.14}, "H11": {"Vzz_1e21_V_per_m2": 2.87, "asymmetry": 0.04, "isotope": "2H", "quadrupole_coupling_size_MHz": 0.198, "highest_NQR_line_MHz": 0.15}, "H12": {"Vzz_1e21_V_per_m2": 2.68, "asymmetry": 0.03, "isotope": "2H", "quadrupole_coupling_size_MHz": 0.185, "highest_NQR_line_MHz": 0.14}, "H13": {"Vzz_1e21_V_per_m2": 2.87, "asymmetry": 0.06, "isotope": "2H", "quadrupole_coupling_size_MHz": 0.198, "highest_NQR_line_MHz": 0.151}, "H14": {"Vzz_1e21_V_per_m2": 2.53, "asymmetry": 0.04, "isotope": "2H", "quadrupole_coupling_size_MHz": 0.175, "highest_NQR_line_MHz": 0.133}, "H15": {"Vzz_1e21_V_per_m2": 2.81, "asymmetry": 0.02, "isotope": "2H", "quadrupole_coupling_size_MHz": 0.194, "highest_NQR_line_MHz": 0.147}, "H16": {"Vzz_1e21_V_per_m2": 2.51, "asymmetry": 0.04, "isotope": "2H", "quadrupole_coupling_size_MHz": 0.173, "highest_NQR_line_MHz": 0.132}, "H17": {"Vzz_1e21_V_per_m2": 2.79, "asymmetry": 0.02, "isotope": "2H", "quadrupole_coupling_size_MHz": 0.193, "highest_NQR_line_MHz": 0.146}, "H18": {"Vzz_1e21_V_per_m2": 2.86, "asymmetry": 0.07, "isotope": "2H", "quadrupole_coupling_size_MHz": 0.198, "highest_NQR_line_MHz": 0.152}, "H19": {"Vzz_1e21_V_per_m2": 2.88, "asymmetry": 0.05, "isotope": "2H", "quadrupole_coupling_size_MHz": 0.199, "highest_NQR_line_MHz": 0.152}, "H20": {"Vzz_1e21_V_per_m2": 2.81, "asymmetry": 0.03, "isotope": "2H", "quadrupole_coupling_size_MHz": 0.194, "highest_NQR_line_MHz": 0.147}, "H21": {"Vzz_1e21_V_per_m2": 2.53, "asymmetry": 0.05, "isotope": "2H", "quadrupole_coupling_size_MHz": 0.175, "highest_NQR_line_MHz": 0.133}, "H22": {"Vzz_1e21_V_per_m2": 2.81, "asymmetry": 0.03, "isotope": "2H", "quadrupole_coupling_size_MHz": 0.194, "highest_NQR_line_MHz": 0.147}, "H23": {"Vzz_1e21_V_per_m2": 2.89, "asymmetry": 0.06, "isotope": "2H", "quadrupole_coupling_size_MHz": 0.199, "highest_NQR_line_MHz": 0.153}, "H24": {"Vzz_1e21_V_per_m2": 2.51, "asymmetry": 0.04, "isotope": "2H", "quadrupole_coupling_size_MHz": 0.174, "highest_NQR_line_MHz": 0.132}, "H25": {"Vzz_1e21_V_per_m2": 2.78, "asymmetry": 0.03, "isotope": "2H", "quadrupole_coupling_size_MHz": 0.192, "highest_NQR_line_MHz": 0.145}, "H26": {"Vzz_1e21_V_per_m2": 2.78, "asymmetry": 0.02, "isotope": "2H", "quadrupole_coupling_size_MHz": 0.192, "highest_NQR_line_MHz": 0.145}, "N1": {"Vzz_1e21_V_per_m2": -12.5, "asymmetry": 0.13, "Vzz_axis": "at 72° to its shortest bond (to C)", "isotope": "14N", "quadrupole_coupling_size_MHz": 6.19, "highest_NQR_line_MHz": 4.85}, "N2": {"Vzz_1e21_V_per_m2": -12.8, "asymmetry": 0.12, "Vzz_axis": "at 73° to its shortest bond (to C)", "isotope": "14N", "quadrupole_coupling_size_MHz": 6.32, "highest_NQR_line_MHz": 4.94}, "S1": {"Vzz_1e21_V_per_m2": -22.1, "asymmetry": 0.86, "isotope": "33S", "quadrupole_coupling_size_MHz": 37.1, "highest_NQR_line_MHz": 20.7}, "S2": {"Vzz_1e21_V_per_m2": -21.9, "asymmetry": 0.86, "isotope": "33S", "quadrupole_coupling_size_MHz": 36.7, "highest_NQR_line_MHz": 20.5}, "S3": {"Vzz_1e21_V_per_m2": -21.9, "asymmetry": 0.87, "isotope": "33S", "quadrupole_coupling_size_MHz": 36.8, "highest_NQR_line_MHz": 20.6}, "S4": {"Vzz_1e21_V_per_m2": -21.8, "asymmetry": 0.87, "isotope": "33S", "quadrupole_coupling_size_MHz": 36.7, "highest_NQR_line_MHz": 20.5}}}, "structure": {"cell": {"a": 5.881, "b": 6.525, "c": 15.537, "alpha": 88.49, "beta": 82.75, "gamma": 77.51}, "sites": [["C", "1a", 0, 0, 0], ["C", "1a", 0.0045, 0.7056, 0.2767], ["C", "1a", 0.0383, 0.4547, 0.1305], ["C", "1a", 0.2032, 0.6773, 0.2152], ["C", "1a", 0.2166, 0.6458, 0.7403], ["C", "1a", 0.2168, 0.9613, 0.4585], ["C", "1a", 0.2202, 0.5522, 0.1428], ["C", "1a", 0.2649, 0.4424, 0.7191], ["C", "1a", 0.2906, 0.5985, 0.4197], ["C", "1a", 0.3782, 0.6898, 0.8005], ["C", "1a", 0.4088, 0.8358, 0.5044], ["C", "1a", 0.4512, 0.6332, 0.4824], ["C", "1a", 0.4621, 0.324, 0.7648], ["C", "1a", 0.5488, 0.2207, 0.9822], ["C", "1a", 0.5867, 0.078, 0.0496], ["C", "1a", 0.7027, 0.4443, 0.8631], ["C", "1a", 0.7268, 0.635, 0.9134], ["C", "1a", 0.7366, 0.2592, 0.9246], ["C", "1a", 0.7469, 0.6561, 0.5866], ["C", "1a", 0.8128, 0.9694, 0.0596], ["C", "1a", 0.8219, 0.6098, 0.2635], ["C", "1a", 0.8382, 0.4851, 0.1907], ["C", "1a", 0.9017, 0.0744, 0.3279], ["C", "1a", 0.9263, 0.6156, 0.6355], ["C", "1a", 0.9619, 0.1443, 0.933], ["C", "1a", 0.9818, 0.8461, 0.3546], ["H", "1a", 0.0505, 0.3559, 0.0744], ["H", "1a", 0.0516, 1.0014, 0.5031], ["H", "1a", 0.1089, 0.1744, 0.8884], ["H", "1a", 0.1764, 0.913, 0.0067], ["H", "1a", 0.1468, 0.5292, 0.4524], ["H", "1a", 0.2554, 0.1083, 0.4312], ["H", "1a", 0.2893, 0.7919, 0.8548], ["H", "1a", 0.3451, 0.7528, 0.2253], ["H", "1a", 0.3763, 0.5301, 0.0958], ["H", "1a", 0.3773, 0.4951, 0.3653], ["H", "1a", 0.3739, 0.3088, 0.9743], ["H", "1a", 0.4302, 0.1771, 0.7949], ["H", "1a", 0.4393, 0.0534, 0.0953], ["H", "1a", 0.512, 0.7659, 0.7646], ["H", "1a", 0.5883, 0.669, 0.9682], ["H", "1a", 0.6261, 0.2826, 0.7196], ["H", "1a", 0.7212, 0.7752, 0.8732], ["H", "1a", 0.6661, 0.6347, 0.3108], ["H", "1a", 0.6963, 0.4091, 0.1814], ["H", "1a", 0.7402, 0.0926, 0.298], ["H", "1a", 0.8457, 0.4145, 0.8088], ["H", "1a", 0.8947, 0.6005, 0.9395], ["H", "1a", 0.8429, 0.8597, 0.1125], ["H", "1a", 0.8458, 0.8054, 0.4038], ["H", "1a", 0.8678, 0.1814, 0.3832], ["H", "1a", 1.0346, 0.1206, 0.2803], ["N", "1a", 0.2063, 0.8144, 0.3892], ["N", "1a", 0.4749, 0.4772, 0.8311], ["S", "1a", 0.1048, 0.3623, 0.6446], ["S", "1a", 0.5751, 0.9123, 0.5772], ["S", "1a", 0.6718, 0.4593, 0.5271], ["S", "1a", 0.9964, 0.8161, 0.6945]], "relaxed_in": "r²SCAN+rVV10", "starting_structure": "a measured one from the Crystallography Open Database"}, "ground_state": {"method": "r²SCAN+rVV10", "program": "dft", "energy_above_hull_meV_per_atom": 204, "magnetic_order": "none"}, "notes_on_the_results": {"notes": ["By Löwdin's projections, N1's p orbital along the axis of Vzz holds 1.72 electrons, and the two across it 1.11 each on average; N2's p orbital along the axis of Vzz holds 1.72 electrons, and the two across it 1.11 each on average. These counts move charge from anions to cations, so they compare only between sites with like neighbours, and to about 0.03 electron. In our tests such counts followed large changes of a gradient, but not always those of about 10%.", "Where the asymmetry is near 1, Vzz's sign and axis say little.", "The remaining notes are on the crystal's structure and ground state.", "In our tests on crystals of molecules, so narrow a gap in r²SCAN+rVV10 was typically 25 to 40% narrower than HSE06's, which may itself be too narrow."]}, "run_times": {"this_property": ["r²SCAN+rVV10 single point with electric field gradients (58 atoms, 72 k-points): 37 s on 16 vCPUs (AMD EPYC).", "r²SCAN+rVV10 single point (58 atoms, 72 k-points): 40 s on 16 vCPUs (AMD EPYC).", "Together these used 21 vCPU-minutes."]}}